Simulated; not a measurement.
{"formula": "Cu2ZnSiSe4", "space_group": "I-4", "property": "Seebeck coefficient against doping and temperature", "of": {"carriers": "electrons"}, "method": {"name": "Boltzmann equation at a constant relaxation time, on HSE06's bands with spin–orbit coupling, as our own script fitted them to its levels and r²SCAN's", "program": "The DFT code and BoltzTraP2 26.3.1", "known_error": "In our only tests with gaps over 1 eV in r²SCAN, on three oxides and TiCoSb, whose gaps reach 2.2 eV, it fell short of all 14 measured coefficients, typically by a third."}, "notes": ["BoltzTraP2 interpolated the bands from 243 k-points that symmetry leaves distinct, and misses further points near the edges by about 2 meV.", "Each mass is that of one parabolic band with as many electrons and the same conductivity or Seebeck coefficient.", "The values without an axis are for grains of all orientations side by side.", "While one sign of carrier conducts, the coefficient depends on how the relaxation time changes with energy, and not on its length. The second set of values has scattering in proportion to the density of states, which in doped crystals missed measurements by more, nearly always falling short, and sometimes had the wrong sign.", "Doping only moves the Fermi level in the static crystal's bands, which is crude at 10²¹ per cm³. Phonon drag and polarons are left out, and whether the crystal can be so doped or so heated isn't calculated.", "The remaining notes are on the crystal's structure and ground state.", "r²SCAN puts Cu's and Ag's filled d levels too high, so such a compound's gap is typically 0.6 to 1.1 eV too narrow, and can close."], "caution": "Some of these results are doubtful; see the notes after them.", "values": {"net_doping_per_cm3": [1e+18, 1e+19, 1e+20, 1e+21], "seebeck_coefficient_microvolt_per_K": {"300 K": [-255, -96, -37, null], "600 K": [-348, -168, -79, null], "900 K": [-418, -233, -123, null]}, "seebeck_coefficient_with_scattering_by_density_of_states_microvolt_per_K": {"300 K": [-204, -59, 29, null], "600 K": [-289, -112, 17, null], "900 K": [-342, -154, -4, null]}, "seebeck_coefficient_by_axis_microvolt_per_K": {"a": {"300 K": [-255, -96, -38, null], "600 K": [-348, -168, -82, null], "900 K": [-420, -235, -130, null]}, "c": {"300 K": [-255, -96, -34, null], "600 K": [-348, -167, -71, null], "900 K": [-414, -228, -108, null]}}, "conductivity_over_relaxation_time_1e18_per_ohm_m_s": {"300 K": [0.17, 1.6, 11, null], "600 K": [0.16, 1.5, 10, null], "900 K": [0.14, 1.3, 9.4, null]}, "conductivity_over_relaxation_time_by_axis_1e18_per_ohm_m_s": {"a": {"300 K": [0.17, 1.6, 11, null], "600 K": [0.16, 1.5, 10, null], "900 K": [0.14, 1.3, 9.6, null]}, "c": {"300 K": [0.17, 1.6, 11, null], "600 K": [0.16, 1.5, 10, null], "900 K": [0.14, 1.3, 8.8, null]}}, "fermi_level_above_the_conduction_band_bottom_eV": {"300 K": [0.0, 0.1, 0.38, null], "600 K": [-0.08, 0.07, 0.35, null], "900 K": [-0.18, 0.02, 0.3, null]}, "conductivity_mass_in_electron_masses": {"300 K": [0.16, 0.18, 0.26, null], "600 K": [0.18, 0.19, 0.27, null], "900 K": [0.2, 0.21, 0.3, null]}, "seebeck_mass_in_electron_masses": {"300 K": [0.15, 0.16, 0.27, null], "600 K": [0.16, 0.17, 0.29, null], "900 K": [0.19, 0.2, 0.33, null]}, "highest_power_factor_over_relaxation_time_1e10_W_per_m_K2_s": {"300 K": 3.4, "600 K": 12, "900 K": 24}, "doping_at_that_power_factor_per_cm3": {"300 K": 3e+20, "600 K": 3e+20, "900 K": 4e+20}, "seebeck_coefficient_at_that_power_factor_microvolt_per_K": {"300 K": -41, "600 K": -73, "900 K": -100}, "with_a_coefficient_of_at_least_100_microvolt_per_K": {"highest_power_factor_over_relaxation_time_1e10_W_per_m_K2_s": {"300 K": 1.5, "600 K": 4.4}, "doping_at_that_power_factor_per_cm3": {"300 K": 5e+18, "600 K": 3e+19}, "seebeck_coefficient_at_that_power_factor_microvolt_per_K": {"300 K": -136, "600 K": -100}}, "gap_of_these_bands_eV": 1.87}, "structure": {"cell": {"a": 5.56, "c": 10.938}, "sites": [["Cu", "2a", 0, 0, 0], ["Cu", "2c", 0, 0.5, 0.25], ["Zn", "2b", 0, 0, 0.5], ["Si", "2d", 0, 0.5, 0.75], ["Se", "8g", 0.2368, 0.2553, 0.8709]], "relaxed_in": "r²SCAN", "starting_structure": "a calculated one from the Materials Project"}, "ground_state": {"method": "r²SCAN", "program": "dft", "energy_above_hull_meV_per_atom": 0, "magnetic_order": "none"}, "notes_on_the_results": {"notes": ["The bands are r²SCAN's, corrected by a fit to HSE06's own levels at 36 k-points. Near the edges the fit misses a point that is left out of it by about 3 meV, on average.", "The bands have a gap of 1.87 eV, against a gap of 1.09 eV in r²SCAN with spin–orbit coupling.", "Within 0.3 eV of their bottom, the conduction bands have minima at Γ (one valley).", "A null Seebeck coefficient at one doping is where the Fermi level would lie over 0.5 eV beyond the gap, which wasn't calculated.", "The highest power factor is sought among the dopings of 10¹⁷ to 10²¹ per cm³ that give the coefficient the carriers' own sign, and leave the Fermi level within 0.5 eV of the gap. At 300, 600 and 900 K it is still rising at one of those limits. At 300 and 600 K its coefficient is under 100 μV/K in size, so the carriers' own conduction of heat would leave a poor thermoelectric."]}, "run_times": {"this_property": ["r²SCAN+SOC single point with band energies, 4 runs (8 atoms, 4×4×4 k-mesh): from 11 s (bands at 15 k-points) to 33 s (bands at 114 k-points) on 16 vCPUs (AMD EPYC), summing to 91 s.", "r²SCAN+SOC single point with band energies, 3 runs (8 atoms, 4×4×4 k-mesh): from 21 s (bands at 6 k-points) to 23 s (bands at 8 k-points) on 4 vCPUs (AMD EPYC), summing to 65 s.", "Gaussian-process model of a hybrid's correction to the bands, 3 runs: 2 s each on 4 vCPUs (AMD EPYC), summing to 6 s.", "HSE06+SOC single point with band energies, 2 runs (8 atoms, 3×3×3 k-mesh, light settings): 80 s (bands at 12 k-points) and 2.2 min (bands at 18 k-points) on 16 vCPUs (AMD EPYC).", "BoltzTraP2, band interpolation and Boltzmann transport (8 atoms, 12 bands, 243 irreducible k-points): 18 s on 4 vCPUs (AMD EPYC).", "BoltzTraP2, band interpolation and search for valleys (8 atoms, 12 bands, 243 irreducible k-points): 17 s on 4 vCPUs (AMD EPYC).", "Together these used 89 vCPU-minutes."]}}